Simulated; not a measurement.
{"formula": "Ba3Cr2O7", "space_group": "P-1", "property": "band gap", "method": {"name": "HSE06, without phonons or spin–orbit coupling", "program": "dft", "known_error": "In our tests on 44 magnetic insulators of 3d metals, HSE06 missed the measured gap, mostly an edge of absorption, by 0.7 eV on average, and was usually too wide."}, "notes": ["Those differ slightly, which adds to the error of any difference between the runs, and can by itself fail a check.", "Whether the gap is direct is judged in the zone of the magnetic cell, which is twice as large as the crystal's primitive cell and folds its bands.", "HSE06 can hold up moments and open a false gap in a compound that is really a metal, as many with one d electron or a mixed valence are.", "The remaining notes are on the crystal's structure and ground state.", "r²SCAN+U can choose the wrong magnetic order, or give one to a crystal that really has none.", "With a U, an order of the d orbitals can distort a crystal far more than it really does."], "caution": "Some of these results are doubtful; see the notes after them.", "structure": {"cell": {"a": 4.022, "b": 7.926, "c": 10.769, "alpha": 100.82, "beta": 100.67, "gamma": 90.12}, "sites": [["Ba", "2i", 0.317, 0.1615, 0.6383], ["Ba", "2i", 0.3184, 0.6621, 0.6377], ["Ba", "2i", 0.4989, 0.2574, 0.9994], ["Cr", "2i", 0.0966, 0.5377, 0.1901], ["Cr", "2i", 0.105, 0.0358, 0.1832], ["O", "1a", 0, 0, 0], ["O", "1c", 0, 0.5, 0], ["O", "2i", 0.0927, 0.3047, 0.1862], ["O", "2i", 0.0946, 0.7981, 0.186], ["O", "2i", 0.1764, 0.0939, 0.3627], ["O", "2i", 0.1849, 0.5974, 0.3694], ["O", "2i", 0.4039, 0.4553, 0.8085], ["O", "2i", 0.4181, 0.9558, 0.8149]], "relaxed_in": "r²SCAN+U (U = 1 eV on Cr)", "starting_structure": "a guess, made by putting other elements into a structure that a learned potential had relaxed, and scaling its cell"}, "values": {"band_gap_eV": 2.06, "gap_type": "indirect, but nearly direct", "least_direct_gap_eV": 2.09, "sizes_of_the_largest_moments_within_atomic_spheres_μB": {"Cr": 1.69}}, "ground_state": {"method": "r²SCAN+U", "program": "dft", "energy_above_hull_meV_per_atom": 89, "band_gap_eV": 0.3, "magnetic_order": "antiferromagnetic"}, "notes_on_the_results": {"notes": ["HSE06's state is the lower of two that were found with the d or f orbitals filled differently, by 22 meV per atom.", "The remaining notes are on the crystal's structure and ground state.", "The crystal's relaxation began in space group I4/mmm with 12 atoms in the primitive cell, and didn't keep that symmetry.", "The pattern of the opposed spins is in doubt, since the order that was lowest in rougher runs seems to lack a change of structure by which the ground state gained.", "Against the structure on which the magnetic orders were first compared, the lowest one's relaxation strains the crystal by up to 1.5% and shifts atoms by up to 0.10 Å."]}, "run_times": {"this_property": ["HSE06 single point with band energies (48 atoms, 18 k-points, bands at 7 k-points, spin-polarised): 2.6 min on 32 vCPUs (AMD EPYC).", "PBEsol+U single point, 5 runs (48 atoms, 4 k-points, spin-polarised): 29 to 60 s each on 4 vCPUs (AMD EPYC), summing to 3.5 min.", "PBEsol+U search for the lowest filling of the orbitals (48 atoms, 4 k-points, spin-polarised, light settings): 11 min on 4 vCPUs (AMD EPYC).", "PBEsol+U single point, 2 runs (48 atoms, 4 k-points, spin-polarised): 60 s to 4.9 min each on 4 vCPUs (AMD EPYC).", "HSE06 single point with band energies, 2 runs (48 atoms, 18 k-points, bands at 7 k-points, spin-polarised): 71 to 77 min each on 32 vCPUs (AMD EPYC).", "Together these used 82 vCPU-hours."]}}